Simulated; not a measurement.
{"material": "amorphous SiO₂ on GaP", "family": "amorphous insulators on silicon, germanium and other cubic channels", "design": {"channel": "GaP", "host": "Si", "guest": null, "share": 0.1, "nitrogen": 0}, "what": "one periodic stack of amorphous SiO₂ and GaP(001), with two interfaces", "formula": "Ga48O102P40Si45", "method": "A stack is periodic, with two abrupt interfaces on GaP(001), and has no native oxide, interlayer, hydrogen or fixed charge. Both of the channel's faces end in Ga. The insulator has just enough extra anions to take the electrons of the faces' cut bonds. The insulator was melted and quenched between the faces by the learned potential PET-MAD, with every mass set to 25 u, under restraints that keep the channel whole, its back bonds free of anions, the anions apart and the film unpolarised. Then r²SCAN relaxed it for up to about eight steps at one k-point, with the channel's inner planes held, and lined up the two sides by the potentials at their atoms. The insulator's edges are medians over 6 cells of the glass alone, which PET-MAD quenched and r²SCAN relaxed. They are from PBE0 with 1/ε∞ of exact exchange, in one snapshot of PET-MAD's zero-point and 300 K vibrations. The channel's edges are HSE06's at r²SCAN's lattice, with the valence edge raised as spin–orbit coupling raises r²SCAN's. The code is our DFT code, but for the channel's lattice and spin–orbit shift and the glass's ε∞, which are VASP's.", "check_against_measurements": {"summary": "This method failed its check, against internal photoemission from one group on 12 channels and photoemission from seven groups on silicon. Between channels, a change in the insulator's conduction edge over the channel's valence edge was 0.68 eV off (root mean square), where 0.5 was allowed and predicting no change gives 0.70. A change of insulator was 0.69 eV off for electrons, against 0.64, and 0.87 for holes, against 0.92. Without silica, both were about twice as far off as predicting no change. Against internal photoemission, the conduction edges of insulators other than silica lay 0.5 eV too low on silicon, on average, and 0.5 eV too high on germanium. Barriers for holes were 0.7 eV too high on average, and Al₂O₃'s and HfO₂'s on silicon 0.9 to 2.3 eV too high. Nine of the alloy channels weren't compared, SiGe among them. The channel's gap, which the barrier for electrons subtracts, is unchecked, as are the density, the permittivity and the bonds.", "properties": {}}, "caveats": ["The potential feels no long-range field, and it sets where the ions near the interface end up, and so the interface's dipole. Melting eight pairs again in r²SCAN moved their mean barriers by up to 0.7 eV, and the standard errors leave that out.", "A stack has a gap if r²SCAN gives it over 0.3 eV at its one k-point. The others are averaged in, and the mean is unsound if they are the majority.", "By our own rule, a cell is partly crystallised if its cations' strongest Bragg peak is over half a perfect crystal's. Glassy ones have 0.15 to 0.4 of it, and some lie between.", "The hybrid's gaps of these glasses can miss those of real films by about 2 eV either way. Silica's is 9.9 eV against a measured 8.9 (Afanas'ev and Stesmans, 2000)."], "this_stack": {"electron_barrier_ev": 3.487, "hole_barrier_ev": 4.106, "r2scan_gap_at_one_k_point_ev": 2.158}, "mean_of_all_stacks": {"electron_barrier_ev": 3.518, "hole_barrier_ev": 4.075, "percent_with_a_gap": 100.0}, "partly_crystallised": false, "strongest_bragg_peak_of_the_cations": 0.187, "mean_atom_of_the_channel_faces": {"bonds_to_insulator_anions": 1.812, "bonds_to_insulator_cations": 0.0, "bonds_along_the_face": 0.0, "share_with_under_four_bonds": 0.188}, "largest_force_left_ev_angstrom": 0.075, "quench_ps": 13.8, "structure_from_learned_potential": {"lattice_angstrom": [[10.9, 0.0, 0.0], [0.0, 10.9, 0.0], [0.0, 0.0, 33.563]], "sites_fractional": [["Ga", 0.0314, 0.024, 0.4026], ["Ga", 0.2259, 0.2294, 0.3967], ["Ga", 0.022, 0.5376, 0.4065], ["Ga", 0.2516, 0.7721, 0.4005], ["Ga", 0.4706, 0.9716, 0.4132], ["Ga", 0.7486, 0.2436, 0.3984], ["Ga", 0.4922, 0.5184, 0.4161], ["Ga", 0.753, 0.7217, 0.407], ["P", 0.129, 0.3904, 0.3657], ["P", 0.3831, 0.1211, 0.3667], ["P", 0.1289, 0.887, 0.3587], ["P", 0.3788, 0.6292, 0.3674], ["P", 0.6162, 0.3838, 0.3703], ["P", 0.8834, 0.1277, 0.3631], ["P", 0.6298, 0.873, 0.3724], ["P", 0.8773, 0.6188, 0.3617], ["Ga", 0.0044, 0.2585, 0.3241], ["Ga", 0.2579, 0.0071, 0.3224], ["Ga", 0.0013, 0.7534, 0.3236], ["Ga", 0.2578, 0.5047, 0.3247], ["Ga", 0.5006, 0.2517, 0.326], ["Ga", 0.7493, 0.9967, 0.3265], ["Ga", 0.5065, 0.754, 0.3271], ["Ga", 0.7461, 0.4962, 0.3244], ["P", 0.125, 0.125, 0.2842], ["P", 0.375, 0.375, 0.2842], ["P", 0.125, 0.625, 0.2842], ["P", 0.375, 0.875, 0.2842], ["P", 0.625, 0.125, 0.2842], ["P", 0.875, 0.375, 0.2842], ["P", 0.625, 0.625, 0.2842], ["P", 0.875, 0.875, 0.2842], ["Ga", 0.0, 0.0, 0.2436], ["Ga", 0.25, 0.25, 0.2436], ["Ga", 0.0, 0.5, 0.2436], ["Ga", 0.25, 0.75, 0.2436], ["Ga", 0.5, 0.0, 0.2436], ["Ga", 0.75, 0.25, 0.2436], ["Ga", 0.5, 0.5, 0.2436], ["Ga", 0.75, 0.75, 0.2436], ["P", 0.125, 0.375, 0.203], ["P", 0.375, 0.125, 0.203], ["P", 0.125, 0.875, 0.203], ["P", 0.375, 0.625, 0.203], ["P", 0.625, 0.375, 0.203], ["P", 0.875, 0.125, 0.203], ["P", 0.625, 0.875, 0.203], ["P", 0.875, 0.625, 0.203], ["Ga", 0.0, 0.25, 0.1624], ["Ga", 0.25, 0.0, 0.1624], ["Ga", 0.0, 0.75, 0.1624], ["Ga", 0.25, 0.5, 0.1624], ["Ga", 0.5, 0.25, 0.1624], ["Ga", 0.75, 0.0, 0.1624], ["Ga", 0.5, 0.75, 0.1624], ["Ga", 0.75, 0.5, 0.1624], ["P", 0.125, 0.125, 0.1218], ["P", 0.375, 0.375, 0.1218], ["P", 0.125, 0.625, 0.1218], ["P", 0.375, 0.875, 0.1218], ["P", 0.625, 0.125, 0.1218], ["P", 0.875, 0.375, 0.1218], ["P", 0.625, 0.625, 0.1218], ["P", 0.875, 0.875, 0.1218], ["Ga", 0.0097, 0.9991, 0.0774], ["Ga", 0.2574, 0.243, 0.0768], ["Ga", 0.0018, 0.5022, 0.0814], ["Ga", 0.2464, 0.7503, 0.0808], ["Ga", 0.4991, 0.9993, 0.0798], ["Ga", 0.7601, 0.2411, 0.0826], ["Ga", 0.5022, 0.4916, 0.083], ["Ga", 0.748, 0.755, 0.0843], ["P", 0.1268, 0.3814, 0.0372], ["P", 0.3774, 0.1041, 0.032], ["P", 0.1271, 0.8632, 0.0344], ["P", 0.3791, 0.62, 0.0447], ["P", 0.625, 0.3549, 0.0444], ["P", 0.8886, 0.1357, 0.037], ["P", 0.6362, 0.8797, 0.0423], ["P", 0.873, 0.6355, 0.046], ["Ga", 0.9771, 0.2952, 0.994], ["Ga", 0.2801, 0.9293, 0.9877], ["Ga", 0.9693, 0.7586, 0.9956], ["Ga", 0.2566, 0.5105, 0.001], ["Ga", 0.5403, 0.2079, 0.9991], ["Ga", 0.7767, 0.9884, 0.0006], ["Ga", 0.5106, 0.7435, 0.008], ["Ga", 0.7383, 0.5055, 0.016], ["O", 0.4388, 0.7142, 0.6739], ["O", 0.2856, 0.355, 0.825], ["O", 0.6614, 0.6535, 0.6528], ["Si", 0.6244, 0.1571, 0.4748], ["O", 0.1661, 0.8321, 0.633], ["Si", 0.2958, 0.4569, 0.4912], ["O", 0.6117, 0.8499, 0.7061], ["Si", 0.2096, 0.839, 0.587], ["O", 0.837, 0.2293, 0.7405], ["O", 0.0997, 0.6931, 0.4221], ["Si", 0.3913, 0.2016, 0.726], ["O", 0.5763, 0.5242, 0.5029], ["Si", 0.2176, 0.458, 0.6139], ["O", 0.9703, 0.9166, 0.4376], ["O", 0.9904, 0.2546, 0.8686], ["O", 0.6434, 0.6125, 0.4372], ["O", 0.2051, 0.7052, 0.9057], ["Si", 0.0013, 0.7801, 0.4507], ["O", 0.4837, 0.3043, 0.9602], ["O", 0.2777, 0.2269, 0.7569], ["O", 0.704, 0.4034, 0.7074], ["O", 0.3403, 0.5485, 0.8717], ["O", 0.8701, 0.8764, 0.9756], ["O", 0.7868, 0.6221, 0.9371], ["Si", 0.9175, 0.1276, 0.8573], ["Si", 0.5527, 0.848, 0.8969], ["Si", 0.5605, 0.4327, 0.7152], ["Si", 0.1751, 0.0942, 0.5933], ["Si", 0.3775, 0.5812, 0.6682], ["Si", 0.9533, 0.7709, 0.703], ["O", 0.0425, 0.2757, 0.9452], ["O", 0.9365, 0.4012, 0.6917], ["Si", 0.6741, 0.0503, 0.5607], ["Si", 0.4764, 0.5658, 0.7868], ["O", 0.2686, 0.5653, 0.7004], ["O", 0.5509, 0.7787, 0.5578], ["O", 0.13, 0.1362, 0.4258], ["Si", 0.1165, 0.3311, 0.5399], ["Si", 0.144, 0.9974, 0.8315], ["O", 0.8722, 0.7062, 0.4469], ["O", 0.7434, 0.1927, 0.448], ["O", 0.8191, 0.0923, 0.8927], ["O", 0.6476, 0.1424, 0.7839], ["O", 0.2457, 0.7522, 0.7503], ["O", 0.124, 0.2045, 0.5653], ["O", 0.8602, 0.4316, 0.9815], ["O", 0.356, 0.1819, 0.6801], ["O", 0.5951, 0.3342, 0.5543], ["O", 0.6407, 0.2363, 0.9052], ["O", 0.1634, 0.7226, 0.5616], ["Si", 0.1546, 0.869, 0.7466], ["Si", 0.5414, 0.3403, 0.9179], ["O", 0.719, 0.7235, 0.5067], ["Si", 0.6907, 0.1019, 0.9176], ["Si", 0.694, 0.5933, 0.4848], ["Si", 0.6974, 0.7709, 0.5522], ["O", 0.3153, 0.5675, 0.6241], ["O", 0.3185, 0.1177, 0.6051], ["O", 0.4076, 0.849, 0.8922], ["O", 0.8783, 0.4579, 0.7639], ["Si", 0.2603, 0.8447, 0.9005], ["O", 0.1994, 0.1349, 0.8289], ["Si", 0.903, 0.5358, 0.9461], ["Si", 0.2375, 0.5593, 0.9067], ["O", 0.5623, 0.5405, 0.7484], ["Si", 0.5146, 0.0801, 0.786], ["O", 0.7441, 0.6577, 0.5802], ["O", 0.5117, 0.9431, 0.8028], ["O", 0.6788, 0.1026, 0.5159], ["O", 0.02, 0.8073, 0.7441], ["O", 0.4378, 0.3334, 0.8842], ["Si", 0.5812, 0.8154, 0.8107], ["Si", 0.1237, 0.6683, 0.5188], ["O", 0.5187, 0.2528, 0.6255], ["O", 0.1774, 0.9442, 0.7047], ["O", 0.1037, 0.5425, 0.7563], ["O", 0.3551, 0.848, 0.5888], ["O", 0.0779, 0.7836, 0.4919], ["O", 0.8759, 0.5532, 0.6326], ["Si", 0.7876, 0.1225, 0.7705], ["O", 0.5029, 0.4676, 0.8217], ["Si", 0.4959, 0.8798, 0.5882], ["Si", 0.8375, 0.3709, 0.7262], ["O", 0.4842, 0.4786, 0.6762], ["O", 0.4895, 0.3127, 0.7309], ["Si", 0.6407, 0.6066, 0.9395], ["O", 0.6123, 0.6022, 0.988], ["Si", 0.7358, 0.5707, 0.6199], ["O", 0.9994, 0.4533, 0.4517], ["O", 0.007, 0.6413, 0.6883], ["O", 0.4314, 0.1667, 0.8138], ["Si", 0.0296, 0.3515, 0.9035], ["Si", 0.5749, 0.7697, 0.6669], ["Si", 0.6346, 0.2952, 0.5983], ["O", 0.5493, 0.2865, 0.4814], ["O", 0.7894, 0.9931, 0.7448], ["O", 0.0031, 0.583, 0.5207], ["O", 0.1687, 0.4416, 0.5686], ["O", 0.3668, 0.4563, 0.448], ["O", 0.154, 0.9543, 0.7851], ["O", 0.6965, 0.8058, 0.7809], ["O", 0.2119, 0.8981, 0.8582], ["O", 0.0986, 0.4726, 0.6412], ["O", 0.533, 0.0153, 0.5722], ["Si", 0.7268, 0.8579, 0.7372], ["Si", 0.9449, 0.4688, 0.4961], ["O", 0.7994, 0.4915, 0.491], ["O", 0.5825, 0.7344, 0.9266], ["Si", 0.2947, 0.2205, 0.8056], ["O", 0.4577, 0.0772, 0.7413], ["O", 0.3579, 0.8614, 0.4295], ["O", 0.4131, 0.8365, 0.9781], ["O", 0.1048, 0.0661, 0.6362], ["Si", 0.9791, 0.5159, 0.6641], ["O", 0.9755, 0.3517, 0.525], ["O", 0.6062, 0.9822, 0.9092], ["O", 0.6889, 0.4266, 0.6152], ["O", 0.3907, 0.4182, 0.5262], ["O", 0.2894, 0.3373, 0.627], ["O", 0.0106, 0.0136, 0.8519], ["O", 0.011, 0.6232, 0.963], ["O", 0.6243, 0.8115, 0.8563], ["O", 0.3352, 0.5446, 0.7745], ["O", 0.5375, 0.0603, 0.4529], ["O", 0.2944, 0.5302, 0.9506], ["Si", 0.1068, 0.9375, 0.6615], ["O", 0.2189, 0.9322, 0.9372], ["O", 0.1618, 0.968, 0.568], ["O", 0.2353, 0.5922, 0.498], ["O", 0.5637, 0.8674, 0.6309], ["O", 0.9847, 0.5772, 0.828], ["O", 0.1937, 0.3478, 0.498], ["Si", 0.2355, 0.6046, 0.7456], ["Si", 0.3899, 0.4258, 0.8505], ["Si", 0.9886, 0.5295, 0.7858], ["O", 0.5984, 0.4798, 0.9189], ["O", 0.1461, 0.4434, 0.8965], ["O", 0.9709, 0.883, 0.6715], ["O", 0.49, 0.7041, 0.8015], ["O", 0.9195, 0.4509, 0.9078], ["O", 0.7141, 0.166, 0.5907], ["Si", 0.5313, 0.3889, 0.5161], ["O", 0.6886, 0.1071, 0.968], ["Si", 0.3762, 0.2218, 0.6343], ["O", 0.8609, 0.1374, 0.8122], ["O", 0.8134, 0.758, 0.7154], ["O", 0.7469, 0.9138, 0.5607]]}, "structure_after_r2scan": {"lattice_angstrom": [[10.9, 0.0, 0.0], [0.0, 10.9, 0.0], [0.0, 0.0, 33.563]], "sites_fractional": [["Ga", 0.028, 0.0251, 0.403], ["Ga", 0.2241, 0.2284, 0.3975], ["Ga", 0.0174, 0.5358, 0.4059], ["Ga", 0.2472, 0.7705, 0.4008], ["Ga", 0.4658, 0.9695, 0.4137], ["Ga", 0.7453, 0.243, 0.3995], ["Ga", 0.4855, 0.5165, 0.4161], ["Ga", 0.7476, 0.7221, 0.4074], ["P", 0.128, 0.3901, 0.3661], ["P", 0.381, 0.1206, 0.367], ["P", 0.126, 0.8873, 0.359], ["P", 0.3752, 0.6289, 0.3674], ["P", 0.6133, 0.3835, 0.3709], ["P", 0.8809, 0.1287, 0.3634], ["P", 0.6266, 0.8731, 0.3728], ["P", 0.8732, 0.6204, 0.3618], ["Ga", 0.004, 0.2579, 0.3244], ["Ga", 0.2567, 0.0062, 0.3226], ["Ga", 0.9998, 0.7526, 0.3237], ["Ga", 0.2564, 0.5038, 0.3246], ["Ga", 0.4997, 0.2506, 0.3262], ["Ga", 0.748, 0.9963, 0.3267], ["Ga", 0.5051, 0.7533, 0.3272], ["Ga", 0.7449, 0.4953, 0.3246], ["P", 0.125, 0.125, 0.2842], ["P", 0.375, 0.375, 0.2842], ["P", 0.125, 0.625, 0.2842], ["P", 0.375, 0.875, 0.2842], ["P", 0.625, 0.125, 0.2842], ["P", 0.875, 0.375, 0.2842], ["P", 0.625, 0.625, 0.2842], ["P", 0.875, 0.875, 0.2842], ["Ga", 0.0, 0.0, 0.2436], ["Ga", 0.25, 0.25, 0.2436], ["Ga", 0.0, 0.5, 0.2436], ["Ga", 0.25, 0.75, 0.2436], ["Ga", 0.5, 0.0, 0.2436], ["Ga", 0.75, 0.25, 0.2436], ["Ga", 0.5, 0.5, 0.2436], ["Ga", 0.75, 0.75, 0.2436], ["P", 0.125, 0.375, 0.203], ["P", 0.375, 0.125, 0.203], ["P", 0.125, 0.875, 0.203], ["P", 0.375, 0.625, 0.203], ["P", 0.625, 0.375, 0.203], ["P", 0.875, 0.125, 0.203], ["P", 0.625, 0.875, 0.203], ["P", 0.875, 0.625, 0.203], ["Ga", 0.0, 0.25, 0.1624], ["Ga", 0.25, 0.0, 0.1624], ["Ga", 0.0, 0.75, 0.1624], ["Ga", 0.25, 0.5, 0.1624], ["Ga", 0.5, 0.25, 0.1624], ["Ga", 0.75, 0.0, 0.1624], ["Ga", 0.5, 0.75, 0.1624], ["Ga", 0.75, 0.5, 0.1624], ["P", 0.125, 0.125, 0.1218], ["P", 0.375, 0.375, 0.1218], ["P", 0.125, 0.625, 0.1218], ["P", 0.375, 0.875, 0.1218], ["P", 0.625, 0.125, 0.1218], ["P", 0.875, 0.375, 0.1218], ["P", 0.625, 0.625, 0.1218], ["P", 0.875, 0.875, 0.1218], ["Ga", 0.0078, 0.999, 0.0774], ["Ga", 0.256, 0.2433, 0.0769], ["Ga", 0.0013, 0.5018, 0.0814], ["Ga", 0.245, 0.7513, 0.0807], ["Ga", 0.4973, 0.0, 0.0798], ["Ga", 0.7585, 0.2423, 0.0824], ["Ga", 0.5008, 0.4923, 0.0828], ["Ga", 0.7473, 0.7557, 0.0843], ["P", 0.1232, 0.3794, 0.037], ["P", 0.3733, 0.1048, 0.0323], ["P", 0.1225, 0.862, 0.0344], ["P", 0.3755, 0.6194, 0.0444], ["P", 0.6213, 0.3543, 0.0443], ["P", 0.8852, 0.1354, 0.0368], ["P", 0.6332, 0.8788, 0.0423], ["P", 0.871, 0.6343, 0.0461], ["Ga", 0.9714, 0.2941, 0.9942], ["Ga", 0.2748, 0.9329, 0.9883], ["Ga", 0.9642, 0.7568, 0.9951], ["Ga", 0.2517, 0.5092, 0.0012], ["Ga", 0.5358, 0.208, 0.9989], ["Ga", 0.7718, 0.9884, 0.0007], ["Ga", 0.5052, 0.7449, 0.0081], ["Ga", 0.7333, 0.5063, 0.0161], ["O", 0.4156, 0.7143, 0.6741], ["O", 0.2674, 0.3544, 0.8268], ["O", 0.6378, 0.6528, 0.653], ["Si", 0.6165, 0.1539, 0.4752], ["O", 0.1479, 0.8337, 0.633], ["Si", 0.2858, 0.4559, 0.491], ["O", 0.5895, 0.8502, 0.7057], ["Si", 0.1915, 0.8384, 0.5868], ["O", 0.8158, 0.2313, 0.7413], ["O", 0.0932, 0.6915, 0.4218], ["Si", 0.371, 0.2033, 0.7269], ["O", 0.5661, 0.5221, 0.503], ["Si", 0.1955, 0.4565, 0.6144], ["O", 0.9648, 0.915, 0.4366], ["O", 0.9749, 0.2531, 0.8684], ["O", 0.6348, 0.6135, 0.4373], ["O", 0.1897, 0.7061, 0.9062], ["Si", 0.995, 0.7788, 0.4501], ["O", 0.4735, 0.3078, 0.9616], ["O", 0.2577, 0.2278, 0.7581], ["O", 0.6815, 0.406, 0.7089], ["O", 0.3245, 0.5497, 0.872], ["O", 0.866, 0.8765, 0.9761], ["O", 0.779, 0.6214, 0.938], ["Si", 0.9019, 0.1262, 0.8571], ["Si", 0.5394, 0.8473, 0.8973], ["Si", 0.5377, 0.4353, 0.7158], ["Si", 0.1564, 0.0933, 0.5929], ["Si", 0.3544, 0.5809, 0.6688], ["Si", 0.932, 0.7727, 0.7025], ["O", 0.0315, 0.2734, 0.9447], ["O", 0.9145, 0.4036, 0.6929], ["Si", 0.6579, 0.0487, 0.5615], ["Si", 0.4529, 0.5687, 0.7873], ["O", 0.2462, 0.5641, 0.7014], ["O", 0.533, 0.7772, 0.5571], ["O", 0.1266, 0.1364, 0.4263], ["Si", 0.1026, 0.3303, 0.5391], ["Si", 0.1274, 0.996, 0.8319], ["O", 0.8649, 0.7067, 0.4476], ["O", 0.7359, 0.1849, 0.4481], ["O", 0.8035, 0.0918, 0.8926], ["O", 0.6292, 0.1434, 0.7853], ["O", 0.2231, 0.7545, 0.7494], ["O", 0.1086, 0.2038, 0.5646], ["O", 0.8549, 0.4312, 0.9821], ["O", 0.3358, 0.183, 0.6811], ["O", 0.5814, 0.331, 0.5545], ["O", 0.6256, 0.236, 0.906], ["O", 0.1465, 0.7205, 0.5621], ["Si", 0.1327, 0.8717, 0.7462], ["Si", 0.5285, 0.3423, 0.9187], ["O", 0.7061, 0.7222, 0.5072], ["Si", 0.6765, 0.1017, 0.918], ["Si", 0.6829, 0.5925, 0.4847], ["Si", 0.6799, 0.769, 0.5524], ["O", 0.2925, 0.5662, 0.6248], ["O", 0.2989, 0.1156, 0.6061], ["O", 0.3942, 0.8462, 0.8929], ["O", 0.855, 0.4596, 0.7651], ["Si", 0.2467, 0.8446, 0.901], ["O", 0.182, 0.1338, 0.8298], ["Si", 0.8951, 0.5344, 0.9462], ["Si", 0.2224, 0.5603, 0.907], ["O", 0.5367, 0.5451, 0.7484], ["Si", 0.496, 0.0818, 0.7869], ["O", 0.7231, 0.6552, 0.5807], ["O", 0.4929, 0.945, 0.8039], ["O", 0.669, 0.1014, 0.5169], ["O", 0.9974, 0.8118, 0.7436], ["O", 0.4236, 0.3365, 0.8854], ["Si", 0.5618, 0.8163, 0.8109], ["Si", 0.1126, 0.6669, 0.5186], ["O", 0.4968, 0.2523, 0.6257], ["O", 0.1547, 0.9477, 0.7044], ["O", 0.0798, 0.5469, 0.7575], ["O", 0.3368, 0.8472, 0.5883], ["O", 0.0707, 0.7826, 0.4916], ["O", 0.8529, 0.5529, 0.6336], ["Si", 0.7682, 0.1229, 0.7708], ["O", 0.4831, 0.4682, 0.8213], ["Si", 0.4775, 0.879, 0.5871], ["Si", 0.8153, 0.3734, 0.7273], ["O", 0.4614, 0.4787, 0.6767], ["O", 0.4678, 0.3153, 0.7322], ["Si", 0.6327, 0.6069, 0.94], ["O", 0.606, 0.6019, 0.9885], ["Si", 0.713, 0.5692, 0.6205], ["O", 0.9884, 0.4507, 0.4506], ["O", 0.9862, 0.6426, 0.6884], ["O", 0.4132, 0.1684, 0.8148], ["Si", 0.0163, 0.3497, 0.9032], ["Si", 0.5514, 0.7696, 0.6665], ["Si", 0.6148, 0.2929, 0.599], ["O", 0.5432, 0.2849, 0.4811], ["O", 0.7668, 0.9944, 0.7446], ["O", 0.9922, 0.5813, 0.5195], ["O", 0.1513, 0.4402, 0.5687], ["O", 0.3575, 0.4566, 0.4479], ["O", 0.135, 0.9542, 0.7854], ["O", 0.6745, 0.8058, 0.7802], ["O", 0.1978, 0.8986, 0.8588], ["O", 0.0755, 0.4714, 0.6412], ["O", 0.5152, 0.014, 0.571], ["Si", 0.7047, 0.859, 0.7366], ["Si", 0.9337, 0.4677, 0.4947], ["O", 0.7882, 0.4906, 0.4903], ["O", 0.5739, 0.7347, 0.9271], ["Si", 0.2762, 0.2209, 0.8067], ["O", 0.4386, 0.0796, 0.7423], ["O", 0.3532, 0.8596, 0.4298], ["O", 0.4094, 0.8425, 0.9791], ["O", 0.0829, 0.0666, 0.6353], ["Si", 0.9573, 0.5164, 0.6646], ["O", 0.9623, 0.3503, 0.5237], ["O", 0.5911, 0.9822, 0.9098], ["O", 0.6667, 0.425, 0.6163], ["O", 0.3804, 0.4145, 0.5257], ["O", 0.2665, 0.3357, 0.6279], ["O", 0.9944, 0.0115, 0.8525], ["O", 0.0048, 0.6201, 0.9627], ["O", 0.6087, 0.8121, 0.8561], ["O", 0.3108, 0.5487, 0.7759], ["O", 0.5275, 0.0572, 0.4543], ["O", 0.2826, 0.5314, 0.9505], ["Si", 0.0858, 0.9388, 0.6609], ["O", 0.2089, 0.9314, 0.9381], ["O", 0.1437, 0.967, 0.5677], ["O", 0.2263, 0.591, 0.4988], ["O", 0.5425, 0.8665, 0.6304], ["O", 0.9596, 0.5797, 0.8292], ["O", 0.1824, 0.3479, 0.4978], ["Si", 0.2121, 0.6067, 0.7461], ["Si", 0.3734, 0.4262, 0.8512], ["Si", 0.9646, 0.5328, 0.7869], ["O", 0.5885, 0.4805, 0.9194], ["O", 0.1316, 0.4439, 0.8968], ["O", 0.9499, 0.8832, 0.6704], ["O", 0.4684, 0.7063, 0.8026], ["O", 0.9062, 0.4486, 0.908], ["O", 0.6943, 0.1631, 0.5925], ["Si", 0.5213, 0.3861, 0.5157], ["O", 0.6787, 0.1062, 0.9682], ["Si", 0.3548, 0.2213, 0.635], ["O", 0.8448, 0.1344, 0.8121], ["O", 0.7922, 0.7599, 0.7149], ["O", 0.7294, 0.9112, 0.5622]]}, "definitions": "The barrier for holes is the channel's valence edge less the insulator's, and that for electrons is the insulator's conduction edge less the channel's. By our own rule, the glass's valence edge passes over one filled level for every 20 anions, which in oxides usually puts it 0.2 to 0.7 eV under the highest, and with nitrogen can put it further. Its conduction edge passes over up to as many empty levels that are spread over fewer than ten atoms.", "run_times": ["r²SCAN and HSE06 on the channel's crystal in our DFT code (8 atoms): 15 s on 16 vCPUs (AMD EPYC).", "melt, quench and vibrations of the glass with PET-MAD, 6 runs (117 atoms): 2,438 to 2,602 s each on 4 vCPUs (AMD EPYC).", "r²SCAN relaxation of the glass in our DFT code, 6 runs (117 atoms): 114 to 294 s each on 16 vCPUs (AMD EPYC, Intel Xeon).", "levels of the glass in our DFT code, once with HSE06 and twice with dielectric-dependent PBE0, 6 runs (117 atoms): 205 to 374 s each on 16 vCPUs (AMD EPYC, Intel Xeon).", "melt and quench of the insulator on the channel with PET-MAD, 10 runs (235 atoms): 798 to 3,102 s each on 16 vCPUs (AMD EPYC, Intel Xeon).", "r²SCAN relaxation of the stack in our DFT code, 10 runs (235 atoms): 134 to 556 s each on 16 vCPUs (AMD EPYC, Intel Xeon)."]}